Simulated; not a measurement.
{"formula": "CsLiIn2Cl8", "space_group": "R-3", "property": "spin–orbit splittings at the band edges", "method": {"name": "r²SCAN with spin–orbit coupling", "program": "dft", "known_error": "In our tests on 11 semiconductors with no atom heavier than tellurium, r²SCAN's split-off energies were typically 5% under the measured ones (in Carrier and Wei, arXiv:cond-mat/0403409), while its gaps are usually too narrow, and its spin splittings have had only one test against measurement (Sakano et al., arXiv:1205.3005)."}, "notes": ["The bands, and so the gap, were made self-consistent with spin–orbit coupling, with no atom moved.", "The crystal has an inversion, which with time reversal keeps every level twofold, so no band's spins are split.", "The remaining notes are on the crystal's structure and ground state.", "The gap of a halide in r²SCAN+rVV10 is typically 25 to 35% too narrow, by our tests."], "caution": "Some of these results are doubtful; see the notes after them.", "structure": {"cell": {"a": 6.467, "c": 27.171}, "sites": [["Cs", "3a", 0, 0, 0], ["Li", "3b", 0, 0, 0.5], ["In", "6c", 0, 0, 0.2424], ["Cl", "6c", 0, 0, 0.3302], ["Cl", "18f", -0.0039, 0.3537, 0.2202]], "relaxed_in": "r²SCAN+rVV10", "starting_structure": "a calculated one from the Alexandria database"}, "values": {"r²SCAN_gap_without_the_coupling_eV": 4.16, "r²SCAN_gap_with_the_coupling_eV": 4.12, "valence_top_at": "Γ", "conduction_bottom_at": "Γ", "valence_spin_splitting_meV": 0, "valence_spin_splitting_coefficient_α_eV_Å": 0, "conduction_spin_splitting_meV": 0, "conduction_spin_splitting_coefficient_α_eV_Å": 0}, "ground_state": {"method": "r²SCAN+rVV10", "program": "dft", "energy_above_hull_meV_per_atom": 50, "magnetic_order": "none"}, "notes_on_the_results": {"notes": ["Without the coupling, the valence edge at Γ has three levels within 78 meV. With it, the second pair of levels there lies 37 meV lower than the first, and the third 157 meV lower. The closest fit to one threefold level has a split-off energy of 119 meV. That doesn't count as a value, since without the coupling another level lies only 139 meV beyond them, and may be among those pairs.", "Without the coupling, the conduction edge isn't a threefold level that lies clear of the other bands, so it gets no split-off energy."]}, "run_times": {"this_property": ["r²SCAN single point, 2 runs (12 atoms): 7 s (32 k-points) and 15 s (196 k-points) on 4 vCPUs (Intel Xeon).", "r²SCAN single point with band energies, 2 runs (12 atoms, 32 k-points): 6 s (bands at 3 k-points) and 17 s (bands at 50 k-points) on 4 vCPUs (Intel Xeon).", "r²SCAN+SOC single point with band energies (12 atoms, 32 k-points, with a search for the band edges over many further k-points): 9 s on 16 vCPUs (Intel Xeon).", "Together these used 5.4 vCPU-minutes."]}}